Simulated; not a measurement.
{"material": "amorphous B₃₁Si₃₁Na₂₅P₁₃ oxide", "family": "silicate glasses and oxynitrides", "design": {"base": "Si", "second": "B", "second_percent": 31, "third": "Na", "third_percent": 25, "fourth": "P", "fourth_percent": 13, "nitrogen": 0}, "nominal_atomic_percent": {"B": 12.23, "Na": 9.86, "O": 60.55, "P": 5.13, "Si": 12.23}, "method": "One cell of this glass, which learned potentials quenched from the melt and DFT then relaxed. One cell's values scatter about the glass's. Springs kept the hot anions from pairing. So fast a quench leaves more disorder than a real glass has, and the composition may really crystallise or unmix. VASP then calculated the cells in r²SCAN+rVV10 at one k-point, without spin. A cell counts as relaxed if no force is over 0.15 eV/Å. A learned potential proposes how the ions follow a strain or a field, and directions in which it slides are pinned. That can leave one cell's modulus a fifth too high. The moduli are Voigt's averages, an upper bound. Neighbours are counted within 1.32 times the cation's usual distance to its three nearest anions, and their means are over the cations. The mean bond length averages each kind of bond's median. The formation energy is from the elements' crystals and molecules, whose runs had their own cutoff and k-meshes, with no correction. The electrons' responses are plain r²SCAN's. The spectrum is of independent electrons on a finer mesh, with the empty bands raised by HSE06's shift. Tauc's line is fitted where α is 30,000 to 200,000 per cm, and no gap is given where it ends well below the cells' lowest transitions. The index is at 633 nm, from ε∞ in a finite field, with that spectrum's dispersion.", "check_against_measurements": {"summary": "Against measurements on dense films and bulk glasses of oxides and oxynitrides, this method's mean error, and its root-mean-square error in a change, were: density 1% low and 5% (45 cases); Young's modulus 18% low and 21% (29 cases); index 1% high and 3% (34 cases); dielectric constant κ 3% low and 37% (76 cases); Tauc gap 13% low and 23% (31 cases, and 1 with no value). Over amorphous materials of all sorts, they were 1% high and 2% for 50 bond lengths, and 1% high and 13% for 53 coordination numbers. No formation energy or thermal conductivity was compared.", "properties": {"density": {"bar": "met", "least_change_taken_as_resolved": "12%"}, "Young's modulus": {"bar": "missed, with an error in a change of 21% (23% among films), against a bar of 11% and 64% for predicting no change", "least_change_taken_as_resolved": "26%"}, "refractive index": {"bar": "missed, with an error in a change of 4.1% among films, against a bar of 3.5% and 19% for predicting no change", "least_change_taken_as_resolved": "7%"}, "dielectric constant κ": {"bar": "missed, with an error in a change of 37% (45% among films), against a bar of 15% and 90% for predicting no change", "least_change_taken_as_resolved": "57%"}, "Tauc gap": {"bar": "missed, with an error in a change of 23%, against a bar of 9% and 39% for predicting no change", "least_change_taken_as_resolved": "26%"}, "mean bond length": {"bar": "missed, with an error in a change of 2.7% among films, against a bar of 2% and 22% for predicting no change", "least_change_taken_as_resolved": "4%"}, "mean coordination number": {"bar": "missed, with an error in a change of 13% (15% among films), against a bar of 10% and 69% for predicting no change", "least_change_taken_as_resolved": "17%"}}}, "atoms_in_the_cell": {"B": 11, "Na": 10, "O": 58, "P": 5, "Si": 12}, "density_g_per_cm3": 2.241, "youngs_modulus_gpa": 38.686, "mean_coordination": 4.0, "mean_bond_length_angstrom": 1.809, "formation_energy_ev_per_atom": -2.63, "bulk_modulus_gpa": 31.528, "shear_modulus_gpa": 14.931, "failures": [], "structure_from_the_learned_potential": {"cubic_cell_side_angstrom": 10.883, "positions_angstrom": {"B": [[6.201, 7.966, 2.407], [0.438, 3.857, 5.775], [6.591, 3.109, 6.056], [3.385, 3.056, 9.235], [4.033, 0.716, 9.908], [6.526, 10.423, 2.698], [0.792, 6.395, 5.849], [9.384, 7.798, 0.791], [8.779, 5.648, 1.686], [1.521, 4.401, 9.8], [8.856, 9.678, 10.114]], "Na": [[4.556, 1.737, 3.864], [10.359, 6.685, 8.681], [2.636, 6.859, 8.108], [1.166, 9.451, 7.884], [9.875, 3.531, 10.697], [7.53, 1.302, 9.735], [3.348, 3.827, 6.432], [4.336, 8.13, 10.798], [0.531, 1.841, 8.306], [0.222, 9.017, 4.766]], "O": [[1.512, 2.772, 5.65], [5.33, 0.971, 10.596], [10.622, 4.066, 4.544], [7.847, 7.543, 7.927], [6.948, 7.537, 3.493], [10.451, 0.005, 2.436], [9.377, 5.764, 2.893], [4.612, 3.586, 8.906], [5.856, 9.209, 8.433], [6.075, 4.586, 2.296], [0.337, 4.896, 9.621], [4.331, 2.557, 1.516], [7.461, 9.684, 6.385], [4.262, 6.237, 9.549], [2.275, 6.928, 0.936], [5.437, 3.035, 5.614], [1.621, 0.815, 1.276], [8.392, 4.387, 1.244], [4.462, 0.407, 8.529], [6.294, 4.73, 10.519], [5.568, 8.086, 5.594], [10.501, 2.346, 1.493], [9.229, 8.714, 1.872], [9.214, 8.412, 10.338], [8.813, 5.186, 7.69], [6.109, 10.297, 4.09], [5.259, 7.076, 1.892], [0.814, 0.025, 9.629], [1.424, 9.232, 0.806], [0.375, 6.602, 4.502], [7.868, 10.881, 2.637], [0.835, 7.45, 6.664], [8.926, 2.707, 8.843], [4.968, 10.412, 6.399], [0.996, 1.709, 3.505], [8.494, 6.674, 0.865], [7.797, 3.122, 6.466], [3.411, 9.036, 7.894], [6.243, 9.206, 1.913], [7.313, 6.121, 5.739], [3.184, 1.861, 9.806], [0.543, 0.361, 5.662], [1.16, 5.092, 6.214], [1.281, 7.802, 9.64], [2.233, 4.392, 0.135], [0.916, 5.058, 2.356], [6.193, 5.378, 7.964], [2.911, 0.865, 4.913], [5.605, 0.582, 2.189], [6.8, 2.423, 0.923], [5.065, 5.881, 4.276], [2.256, 3.736, 8.782], [3.355, 10.511, 10.558], [8.333, 10.016, 8.86], [3.475, 5.153, 2.348], [8.854, 10.674, 0.179], [10.451, 3.327, 6.808], [10.768, 7.241, 0.825]], "P": [[1.173, 7.809, 0.241], [5.409, 1.648, 1.108], [1.503, 1.326, 5.015], [4.567, 9.946, 7.829], [0.416, 1.297, 2.13]], "Si": [[7.416, 9.093, 7.897], [5.258, 5.066, 9.293], [4.939, 5.653, 2.665], [1.754, 10.667, 10.855], [6.249, 6.857, 4.791], [9.06, 3.556, 7.539], [7.504, 6.056, 7.354], [6.841, 4.066, 0.977], [10.771, 5.332, 3.58], [2.174, 5.332, 1.421], [6.077, 9.63, 5.496], [9.063, 10.292, 1.78]]}}, "structure_relaxed_by_dft": {"cubic_cell_side_angstrom": 10.943, "positions_angstrom": {"B": [[6.308, 8.08, 2.422], [0.356, 3.803, 5.788], [6.509, 3.159, 6.121], [3.412, 3.05, 9.334], [4.079, 0.686, 10.005], [6.62, 10.542, 2.768], [0.732, 6.345, 5.928], [9.448, 7.867, 0.809], [8.856, 5.679, 1.648], [1.49, 4.378, 9.859], [8.875, 9.745, 10.199]], "Na": [[4.538, 1.886, 3.855], [10.433, 6.633, 8.724], [2.684, 6.955, 8.151], [1.152, 9.464, 7.941], [9.917, 3.41, 10.741], [7.5, 1.269, 9.754], [3.251, 3.734, 6.57], [4.385, 8.188, 10.86], [0.478, 1.868, 8.31], [0.216, 8.96, 4.83]], "O": [[1.426, 2.705, 5.723], [5.365, 0.906, 10.738], [10.691, 4.018, 4.506], [7.863, 7.567, 8.008], [7.048, 7.639, 3.517], [10.537, 0.09, 2.405], [9.482, 5.722, 2.844], [4.62, 3.621, 8.992], [5.851, 9.213, 8.478], [6.167, 4.652, 2.235], [0.28, 4.801, 9.652], [4.378, 2.575, 1.521], [7.492, 9.714, 6.464], [4.267, 6.282, 9.608], [2.28, 7.012, 0.914], [5.354, 3.128, 5.673], [1.648, 0.816, 1.243], [8.467, 4.436, 1.138], [4.54, 0.384, 8.629], [6.342, 4.791, 10.521], [5.595, 8.157, 5.584], [10.711, 2.472, 1.567], [9.357, 8.805, 1.892], [9.26, 8.484, 10.419], [8.8, 5.188, 7.732], [6.198, 10.402, 4.156], [5.395, 7.177, 1.865], [0.822, 0.053, 9.649], [1.373, 9.291, 0.751], [0.299, 6.572, 4.586], [7.98, 0.018, 2.703], [0.817, 7.397, 6.748], [8.906, 2.695, 8.882], [5.016, 10.474, 6.468], [1.149, 1.654, 3.506], [8.53, 6.766, 0.918], [7.711, 3.139, 6.544], [3.407, 9.134, 7.927], [6.32, 9.338, 1.962], [7.348, 6.201, 5.778], [3.255, 1.849, 9.907], [0.611, 0.255, 5.6], [1.069, 5.027, 6.276], [1.267, 7.816, 9.673], [2.208, 4.465, 0.129], [1.039, 5.158, 2.441], [6.174, 5.426, 7.977], [2.995, 0.947, 5.035], [5.737, 0.692, 2.274], [6.831, 2.475, 0.857], [5.164, 5.955, 4.22], [2.254, 3.683, 8.875], [3.358, 10.536, 10.612], [8.309, 10.063, 8.955], [3.592, 5.26, 2.237], [8.886, 10.753, 0.201], [10.361, 3.289, 6.77], [10.825, 7.27, 0.8]], "P": [[1.159, 7.856, 0.212], [5.473, 1.674, 1.137], [1.552, 1.289, 5.048], [4.593, 10.004, 7.885], [0.496, 1.34, 2.14]], "Si": [[7.426, 9.119, 7.975], [5.267, 5.113, 9.328], [5.051, 5.743, 2.606], [1.753, 10.726, 10.884], [6.316, 6.941, 4.791], [9.013, 3.55, 7.573], [7.51, 6.094, 7.396], [6.909, 4.119, 0.907], [10.851, 5.32, 3.588], [2.225, 5.414, 1.41], [6.122, 9.703, 5.544], [9.152, 10.385, 1.805]]}}, "run_times": ["melt and quench on the learned potential PET-MAD-S 1.6 (with VASP's single points, to correct its pressure), 6 runs (96 to 101 atoms): 4,830 to 8,516 s each on 4 vCPUs (AMD EPYC, Intel Xeon).", "r²SCAN+rVV10 relaxation in VASP, 6 runs (96 to 101 atoms): 375 to 1,699 s each on 16 vCPUs (AMD EPYC, Intel Xeon).", "r²SCAN response to a field in VASP, 4 runs (96 to 101 atoms): 1,073 to 1,647 s each on 16 vCPUs (AMD EPYC).", "r²SCAN response to a field in VASP (again, by damped steps, as the Born charges had missed their sum rule), 3 runs (97 to 101 atoms): 1,674 to 2,344 s each on 16 vCPUs (AMD EPYC).", "r²SCAN+rVV10 force constants in VASP, 4 runs (96 to 101 atoms): 726 to 1,093 s each on 16 vCPUs (Intel Xeon).", "r²SCAN+rVV10 elastic constants in VASP, 5 runs (96 to 101 atoms): 1,822 to 2,422 s each on 16 vCPUs (AMD EPYC).", "HSE06 levels in VASP, 4 runs (96 to 101 atoms): 73 to 266 s each on 16 vCPUs (AMD EPYC, Intel Xeon).", "r²SCAN optical spectrum in VASP, 4 runs (96 to 101 atoms): 527 to 660 s each on 16 vCPUs (AMD EPYC).", "r²SCAN+rVV10 elastic constants in VASP, with no result: 2,194 s on 16 vCPUs (Intel Xeon)."]}